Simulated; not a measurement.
{"formula": "Cu2CoSeO6", "space_group": "C2/c", "property": "altermagnetism and spin splitting", "method": {"name": "r²SCAN+U (U = 3 eV on Cu and 2.3 eV on Co)", "program": "dft", "known_error": "Its classing of a given order agreed with a second analysis for all 137 antiferromagnets in our tests, so it is as sure as the calculated order and structure."}, "notes": ["These values belong to the calculated collinear order, which may well not be the real one, and another order would have others.", "In the calculated order, spins are opposed in all of the Co–Co pairs at 2.90 Å and in all of the Cu–Cu pairs at 3.07 Å. The real crystal's pattern can be another.", "The remaining notes are on the crystal's structure and ground state.", "In our tests on ten oxides and oxychlorides of divalent Cu, the gap in r²SCAN with a U missed measured ones by 0.4 eV on average, and was from 1.0 too narrow to 0.4 too wide.", "r²SCAN+U can choose the wrong magnetic order, or give one to a crystal that really has none.", "Where Cu is beyond divalent, the gap and the moments can be false: r²SCAN with a U gave both to LaCuO₃, whose films are paramagnetic metals (Wang et al., arXiv:2504.07369, 2025)."], "caution": "The crystal's structure or ground state is in some doubt; see the notes after the results.", "values": {"is_altermagnet": false, "largest_spin_moment_within_a_sphere_μB": 2.55}, "structure": {"cell": {"a": 9.682, "b": 8.629, "c": 5.039, "beta": 82.48}, "sites": [["Cu", "8f", 0.2271, 0.1438, 0.2462], ["Co", "4e", 0, 0.4165, 0.25], ["Se", "4e", 0, 0.7773, 0.25], ["O", "8f", 0.1164, 0.2624, 0.0103], ["O", "8f", 0.108, 0.3933, 0.578], ["O", "8f", 0.1093, 0.0929, 0.576]], "relaxed_in": "r²SCAN+U (U = 3 eV on Cu and 2.3 eV on Co)", "starting_structure": "a calculated one from the Alexandria database"}, "ground_state": {"method": "r²SCAN+U", "program": "dft", "energy_above_hull_meV_per_atom": 133, "magnetic_order": "antiferromagnetic"}, "notes_on_the_results": {"notes": ["It isn't an altermagnet, since an inversion takes one spin's atoms to the other's, which makes the two spins' bands the same at every k-point. None of the orders that were searched is one.", "The remaining notes are on the crystal's structure and ground state.", "The crystal's relaxation moved far from the starting structure."]}}